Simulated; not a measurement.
{"series": "The ions of ZrX4, in the gas", "what_changes": "the ligand X", "about": "These values are gathered from the members' own records, and the series may have further members that aren't given here. A pair of members is compared in the methods that have both. The methods disagree on it if two put it in opposite orders, each by more than any stated margin, and it's otherwise too close to tell if one is within that margin. Signs are counted likewise. A percentage is null where the mean size is within the margin. Agreement between methods doesn't show that they're right.", "quantities": [{"quantity": "the vertical ionisation energy, in eV", "methods_and_checks": ["Single points in PySCF, in a triple-zeta basis with diffuse functions (quadruple zeta for CCSD(T)), on ωB97X-D3(BJ) structures, with a shared spin–orbit shift and, unless the value is vertical, zero-point energy. A member may never have been made. The check that follows covers only the members that are marked as within it. On 24 measured vertical ionisation energies of transition metals' compounds (d⁰ and d¹⁰ halides and oxides, metallocenes and two carbonyls), ωB97M-V is off by a mean of 0.22 eV (2.3%), which passes the limit of 5% that was set beforehand, as do its trends."], "members": [{"member": "ZrH4 (X = H)", "ωB97M-V": 10.98, "PBE0-D3(BJ)": 10.7, "r²SCAN-D4": 10.56, "B2GP-PLYP-D3(BJ)": 10.98, "CCSD(T)": 11.02}, {"member": "ZrMe4 (X = Me)", "ωB97M-V": 9.46, "PBE0-D3(BJ)": 9.07, "r²SCAN-D4": 8.83, "B2GP-PLYP-D3(BJ)": 9.28, "CCSD(T)": 9.47}, {"member": "ZrEt4 (X = Et)", "ωB97M-V": 8.63, "PBE0-D3(BJ)": 8.18, "r²SCAN-D4": 7.9, "B2GP-PLYP-D3(BJ)": 8.53}, {"member": "Zr(vinyl)4 (X = vinyl, vinyl)", "ωB97M-V": 8.99, "PBE0-D3(BJ)": 8.59, "r²SCAN-D4": 8.25, "B2GP-PLYP-D3(BJ)": 8.78, "CCSD(T)": 9.01}, {"member": "Zr(SiH3)4 (X = SiH3, silyl)", "ωB97M-V": 8.96, "PBE0-D3(BJ)": 8.65, "r²SCAN-D4": 8.48, "B2GP-PLYP-D3(BJ)": 8.86, "CCSD(T)": 9.03}, {"member": "ZrF4 (X = F)", "note": "It's within the check.", "ωB97M-V": 15.06, "PBE0-D3(BJ)": 14.48, "r²SCAN-D4": 13.85, "B2GP-PLYP-D3(BJ)": 15.05, "CCSD(T)": 15.37}, {"member": "ZrCl4 (X = Cl)", "note": "It's within the check.", "ωB97M-V": 11.99, "PBE0-D3(BJ)": 11.48, "r²SCAN-D4": 11.17, "B2GP-PLYP-D3(BJ)": 11.8, "CCSD(T)": 12.01}, {"member": "ZrBr4 (X = Br)", "note": "It's within the check.", "ωB97M-V": 10.86, "PBE0-D3(BJ)": 10.39, "r²SCAN-D4": 10.16, "B2GP-PLYP-D3(BJ)": 10.66, "CCSD(T)": 10.84}, {"member": "ZrI4 (X = I)", "note": "It's within the check.", "ωB97M-V": 9.55, "PBE0-D3(BJ)": 9.17, "r²SCAN-D4": 8.96, "B2GP-PLYP-D3(BJ)": 9.31, "CCSD(T)": 9.42}, {"member": "Zr(NCO)4 (X = NCO, isocyanato)", "ωB97M-V": 11.17, "PBE0-D3(BJ)": 10.57, "r²SCAN-D4": 10.11, "B2GP-PLYP-D3(BJ)": 11.02}, {"member": "Zr(NH2)4 (X = NH2, amido)", "ωB97M-V": 8.99, "PBE0-D3(BJ)": 8.48, "r²SCAN-D4": 8.14, "B2GP-PLYP-D3(BJ)": 8.85, "CCSD(T)": 8.99}, {"member": "Zr(NHMe)4 (X = NHMe, methylamido)", "ωB97M-V": 8.04, "PBE0-D3(BJ)": 7.56, "r²SCAN-D4": 7.21, "B2GP-PLYP-D3(BJ)": 8.0}, {"member": "Zr(NMe2)4 (X = NMe2, dimethylamido)", "ωB97M-V": 7.52, "PBE0-D3(BJ)": 7.03, "r²SCAN-D4": 6.68, "B2GP-PLYP-D3(BJ)": 7.3}, {"member": "Zr(NEtMe)4 (X = NEtMe, ethylmethylamido)", "ωB97M-V": 7.36, "PBE0-D3(BJ)": 6.9, "r²SCAN-D4": 6.57, "B2GP-PLYP-D3(BJ)": 7.3}, {"member": "Zr(NEt2)4 (X = NEt2, diethylamido)", "ωB97M-V": 7.14, "PBE0-D3(BJ)": 6.7, "r²SCAN-D4": 6.38, "B2GP-PLYP-D3(BJ)": 7.06}, {"member": "Zr(OH)4 (X = OH, hydroxo)", "ωB97M-V": 11.06, "PBE0-D3(BJ)": 10.51, "r²SCAN-D4": 10.05, "B2GP-PLYP-D3(BJ)": 11.06, "CCSD(T)": 11.18}, {"member": "Zr(OMe)4 (X = OMe, methoxo)", "ωB97M-V": 9.69, "PBE0-D3(BJ)": 9.07, "r²SCAN-D4": 8.56, "B2GP-PLYP-D3(BJ)": 9.59, "CCSD(T)": 9.77}, {"member": "Zr(OEt)4 (X = OEt, ethoxo)", "ωB97M-V": 9.49, "PBE0-D3(BJ)": 8.81, "r²SCAN-D4": 8.31, "B2GP-PLYP-D3(BJ)": 9.36}, {"member": "Zr(OiPr)4 (X = OiPr, isopropoxo)", "ωB97M-V": 9.34, "PBE0-D3(BJ)": 8.69, "r²SCAN-D4": 8.2, "B2GP-PLYP-D3(BJ)": 9.17}, {"member": "Zr(OtBu)4 (X = OtBu, tert-butoxo)", "ωB97M-V": 9.26, "PBE0-D3(BJ)": 8.59, "r²SCAN-D4": 8.09, "B2GP-PLYP-D3(BJ)": 9.03}, {"member": "Zr(SH)4 (X = SH, sulfanyl)", "ωB97M-V": 9.92, "PBE0-D3(BJ)": 9.47, "r²SCAN-D4": 9.23, "B2GP-PLYP-D3(BJ)": 9.72, "CCSD(T)": 9.89}, {"member": "Zr(SMe)4 (X = SMe, methanethiolato)", "ωB97M-V": 8.83, "PBE0-D3(BJ)": 8.39, "r²SCAN-D4": 8.12, "B2GP-PLYP-D3(BJ)": 8.62}], "agreement": {"margin": 0.05, "all methods": {"on_each_member's_sign": {"agree": 22, "disagree": 0}, "on_each_pair's_order": {"agree": 209, "disagree": 11, "too_close_to_tell": 11}}, "PBE0-D3(BJ) against ωB97M-V": {"on_each_member's_sign": {"agree": 22, "disagree": 0}, "on_each_pair's_order": {"agree": 220, "disagree": 4, "too_close_to_tell": 7}, "mean_difference": -0.491, "mean_absolute_difference_as_percent_of_the_mean_size": 5.1, "mean_absolute_difference_in_changes_between_members_as_percent_of_their_mean_size": 6.8}, "r²SCAN-D4 against ωB97M-V": {"on_each_member's_sign": {"agree": 22, "disagree": 0}, "on_each_pair's_order": {"agree": 213, "disagree": 9, "too_close_to_tell": 9}, "mean_difference": -0.84, "mean_absolute_difference_as_percent_of_the_mean_size": 8.7, "mean_absolute_difference_in_changes_between_members_as_percent_of_their_mean_size": 14.2}, "B2GP-PLYP-D3(BJ) against ωB97M-V": {"on_each_member's_sign": {"agree": 22, "disagree": 0}, "on_each_pair's_order": {"agree": 222, "disagree": 0, "too_close_to_tell": 9}, "mean_difference": -0.135, "mean_absolute_difference_as_percent_of_the_mean_size": 1.4, "mean_absolute_difference_in_changes_between_members_as_percent_of_their_mean_size": 4.8}, "CCSD(T) against ωB97M-V": {"on_each_member's_sign": {"agree": 12, "disagree": 0}, "on_each_pair's_order": {"agree": 62, "disagree": 0, "too_close_to_tell": 4}, "mean_difference": 0.0408, "mean_absolute_difference_as_percent_of_the_mean_size": 0.7, "mean_absolute_difference_in_changes_between_members_as_percent_of_their_mean_size": 6.1}}}, {"quantity": "the adiabatic ionisation energy, in eV", "methods_and_checks": ["Single points in PySCF, in a triple-zeta basis with diffuse functions (quadruple zeta for CCSD(T)), on ωB97X-D3(BJ) structures, with a shared spin–orbit shift and, unless the value is vertical, zero-point energy. A member may never have been made. Each ion has the lowest form that any start reached. Other isomers weren't searched for, and may lie lower. The check that follows covers only the members that are marked as within it. On 23 measured adiabatic ionisation energies of transition metals' compounds (small oxides, carbonyls, Cp compounds and three monofluorides), ωB97M-V is off by a mean of 0.22 eV (2.9%), which passes the limit of 5% that was set beforehand, as do its trends."], "members": [{"member": "ZrH4 (X = H)", "note": "ZrH4⁺ has 1 new H–H contact at a bonding distance (0.82 Å). So this value isn't comparable with an intact ion's.", "ωB97M-V": 8.24, "PBE0-D3(BJ)": 8.09, "r²SCAN-D4": 8.18, "B2GP-PLYP-D3(BJ)": 8.27, "CCSD(T)": 8.33}, {"member": "ZrMe4 (X = Me)", "ωB97M-V": 8.62, "PBE0-D3(BJ)": 8.46, "r²SCAN-D4": 8.34, "B2GP-PLYP-D3(BJ)": 8.53, "CCSD(T)": 8.63}, {"member": "ZrEt4 (X = Et)", "note": "ZrEt4⁺ has 2 new Zr–C contacts at a bonding distance (2.59, 2.62 Å) and 3 new Zr–H contacts at a bonding distance (2.15, 2.19, 2.24 Å). So this value isn't comparable with an intact ion's.", "ωB97M-V": 7.19, "PBE0-D3(BJ)": 7.05, "r²SCAN-D4": 6.94, "B2GP-PLYP-D3(BJ)": 7.18}, {"member": "Zr(vinyl)4 (X = vinyl, vinyl)", "note": "Zr(vinyl)4⁺ has 2 new Zr–H contacts at a bonding distance (2.17, 2.18 Å) and 1 new C–C contact at a bonding distance (1.43 Å). So this value isn't comparable with an intact ion's.", "ωB97M-V": 5.22, "PBE0-D3(BJ)": 4.93, "r²SCAN-D4": 5.01, "B2GP-PLYP-D3(BJ)": 5.21, "CCSD(T)": 5.34}, {"member": "Zr(SiH3)4 (X = SiH3, silyl)", "note": "Zr(SiH3)4⁺ has 4 new Zr–H contacts at a bonding distance (1.95, 2.01, 2.12, 2.13 Å) and 1 new Si–Si contact at a bonding distance (2.31 Å). So this value isn't comparable with an intact ion's.", "ωB97M-V": 6.0, "PBE0-D3(BJ)": 5.84, "r²SCAN-D4": 5.99, "B2GP-PLYP-D3(BJ)": 6.02, "CCSD(T)": 6.13}, {"member": "ZrF4 (X = F)", "ωB97M-V": 13.81, "PBE0-D3(BJ)": 13.65, "r²SCAN-D4": 13.46, "B2GP-PLYP-D3(BJ)": 14.03, "CCSD(T)": 14.13}, {"member": "ZrCl4 (X = Cl)", "ωB97M-V": 11.3, "PBE0-D3(BJ)": 11.11, "r²SCAN-D4": 11.08, "B2GP-PLYP-D3(BJ)": 11.29, "CCSD(T)": 11.4}, {"member": "ZrBr4 (X = Br)", "ωB97M-V": 10.37, "PBE0-D3(BJ)": 10.21, "r²SCAN-D4": 10.2, "B2GP-PLYP-D3(BJ)": 10.35, "CCSD(T)": 10.45}, {"member": "ZrI4 (X = I)", "ωB97M-V": 9.3, "PBE0-D3(BJ)": 9.14, "r²SCAN-D4": 9.14, "B2GP-PLYP-D3(BJ)": 9.21, "CCSD(T)": 9.3}, {"member": "Zr(NCO)4 (X = NCO, isocyanato)", "note": "In r²SCAN-D4 the adiabatic ionisation energy is above the vertical one, by up to 0.15 eV in electronic energy, which a method's own lowest structures and states couldn't give. These are single points on ωB97X-D3(BJ)'s, so at least one of the two values is poor there.", "ωB97M-V": 10.66, "PBE0-D3(BJ)": 10.42, "r²SCAN-D4": 10.23, "B2GP-PLYP-D3(BJ)": 10.65}, {"member": "Zr(NH2)4 (X = NH2, amido)", "ωB97M-V": 8.14, "PBE0-D3(BJ)": 7.91, "r²SCAN-D4": 7.78, "B2GP-PLYP-D3(BJ)": 8.09, "CCSD(T)": 8.17}, {"member": "Zr(NHMe)4 (X = NHMe, methylamido)", "ωB97M-V": 7.24, "PBE0-D3(BJ)": 7.02, "r²SCAN-D4": 6.87, "B2GP-PLYP-D3(BJ)": 7.18}, {"member": "Zr(NMe2)4 (X = NMe2, dimethylamido)", "ωB97M-V": 6.79, "PBE0-D3(BJ)": 6.61, "r²SCAN-D4": 6.46, "B2GP-PLYP-D3(BJ)": 6.74}, {"member": "Zr(NEtMe)4 (X = NEtMe, ethylmethylamido)", "ωB97M-V": 6.69, "PBE0-D3(BJ)": 6.49, "r²SCAN-D4": 6.38, "B2GP-PLYP-D3(BJ)": 6.63}, {"member": "Zr(NEt2)4 (X = NEt2, diethylamido)", "ωB97M-V": 6.65, "PBE0-D3(BJ)": 6.46, "r²SCAN-D4": 6.3, "B2GP-PLYP-D3(BJ)": 6.59}, {"member": "Zr(OH)4 (X = OH, hydroxo)", "ωB97M-V": 10.33, "PBE0-D3(BJ)": 10.09, "r²SCAN-D4": 9.94, "B2GP-PLYP-D3(BJ)": 10.4, "CCSD(T)": 10.51}, {"member": "Zr(OMe)4 (X = OMe, methoxo)", "note": "In r²SCAN-D4 the adiabatic ionisation energy is above the vertical one, by up to 0.13 eV in electronic energy, which a method's own lowest structures and states couldn't give. These are single points on ωB97X-D3(BJ)'s, so at least one of the two values is poor there.", "ωB97M-V": 9.0, "PBE0-D3(BJ)": 8.83, "r²SCAN-D4": 8.66, "B2GP-PLYP-D3(BJ)": 9.04, "CCSD(T)": 9.13}, {"member": "Zr(OEt)4 (X = OEt, ethoxo)", "note": "In r²SCAN-D4 the adiabatic ionisation energy is above the vertical one, by up to 0.11 eV in electronic energy, which a method's own lowest structures and states couldn't give. These are single points on ωB97X-D3(BJ)'s, so at least one of the two values is poor there.", "ωB97M-V": 8.73, "PBE0-D3(BJ)": 8.53, "r²SCAN-D4": 8.37, "B2GP-PLYP-D3(BJ)": 8.79}, {"member": "Zr(OiPr)4 (X = OiPr, isopropoxo)", "ωB97M-V": 8.61, "PBE0-D3(BJ)": 8.41, "r²SCAN-D4": 8.25, "B2GP-PLYP-D3(BJ)": 8.64}, {"member": "Zr(OtBu)4 (X = OtBu, tert-butoxo)", "ωB97M-V": 8.5, "PBE0-D3(BJ)": 8.31, "r²SCAN-D4": 8.14, "B2GP-PLYP-D3(BJ)": 8.54}, {"member": "Zr(SH)4 (X = SH, sulfanyl)", "ωB97M-V": 9.12, "PBE0-D3(BJ)": 8.89, "r²SCAN-D4": 8.86, "B2GP-PLYP-D3(BJ)": 9.03, "CCSD(T)": 9.17}, {"member": "Zr(SMe)4 (X = SMe, methanethiolato)", "ωB97M-V": 8.13, "PBE0-D3(BJ)": 7.88, "r²SCAN-D4": 7.85, "B2GP-PLYP-D3(BJ)": 8.04}], "agreement": {"margin": 0.05, "all methods": {"on_each_member's_sign": {"agree": 22, "disagree": 0}, "on_each_pair's_order": {"agree": 221, "disagree": 2, "too_close_to_tell": 8}}, "PBE0-D3(BJ) against ωB97M-V": {"on_each_member's_sign": {"agree": 22, "disagree": 0}, "on_each_pair's_order": {"agree": 226, "disagree": 0, "too_close_to_tell": 5}, "mean_difference": -0.196, "mean_absolute_difference_as_percent_of_the_mean_size": 2.3, "mean_absolute_difference_in_changes_between_members_as_percent_of_their_mean_size": 2.0}, "r²SCAN-D4 against ωB97M-V": {"on_each_member's_sign": {"agree": 22, "disagree": 0}, "on_each_pair's_order": {"agree": 223, "disagree": 0, "too_close_to_tell": 8}, "mean_difference": -0.282, "mean_absolute_difference_as_percent_of_the_mean_size": 3.3, "mean_absolute_difference_in_changes_between_members_as_percent_of_their_mean_size": 5.4}, "B2GP-PLYP-D3(BJ) against ωB97M-V": {"on_each_member's_sign": {"agree": 22, "disagree": 0}, "on_each_pair's_order": {"agree": 224, "disagree": 0, "too_close_to_tell": 7}, "mean_difference": -0.00864, "mean_absolute_difference_as_percent_of_the_mean_size": 0.6, "mean_absolute_difference_in_changes_between_members_as_percent_of_their_mean_size": 3.6}, "CCSD(T) against ωB97M-V": {"on_each_member's_sign": {"agree": 12, "disagree": 0}, "on_each_pair's_order": {"agree": 64, "disagree": 0, "too_close_to_tell": 2}, "mean_difference": 0.103, "mean_absolute_difference_as_percent_of_the_mean_size": 1.1, "mean_absolute_difference_in_changes_between_members_as_percent_of_their_mean_size": 3.7}}}, {"quantity": "the adiabatic electron affinity, in eV", "methods_and_checks": ["Single points in PySCF, in a triple-zeta basis with diffuse functions (quadruple zeta for CCSD(T)), on ωB97X-D3(BJ) structures, with a shared spin–orbit shift and, unless the value is vertical, zero-point energy. A member may never have been made. Each ion has the lowest form that any start reached. Other isomers weren't searched for, and may lie lower. The check that follows covers only the members that are marked as within it. On 36 measured adiabatic electron affinities of transition metals' compounds (mostly oxides and carbonyls, with only two halides), ωB97M-V is off by a mean of 0.20 eV (9.8%), which passes the limit of 12% that was set beforehand, as do its trends."], "members": [{"member": "ZrH4 (X = H)", "note": "It's within the check.", "ωB97M-V": 0.99, "PBE0-D3(BJ)": 0.95, "r²SCAN-D4": 0.97, "B2GP-PLYP-D3(BJ)": 0.87, "CCSD(T)": 0.94}, {"member": "ZrMe4 (X = Me)", "ωB97M-V": 0.06, "PBE0-D3(BJ)": 0.01, "r²SCAN-D4": 0.03, "B2GP-PLYP-D3(BJ)": 0.0, "CCSD(T)": 0.11}, {"member": "ZrEt4 (X = Et)", "ωB97M-V": 0.1, "PBE0-D3(BJ)": 0.08, "r²SCAN-D4": 0.09, "B2GP-PLYP-D3(BJ)": 0.01}, {"member": "Zr(vinyl)4 (X = vinyl, vinyl)", "ωB97M-V": 0.52, "PBE0-D3(BJ)": 0.75, "r²SCAN-D4": 0.75, "B2GP-PLYP-D3(BJ)": 0.5, "CCSD(T)": 0.56}, {"member": "Zr(SiH3)4 (X = SiH3, silyl)", "ωB97M-V": 2.63, "PBE0-D3(BJ)": 2.52, "r²SCAN-D4": 2.47, "B2GP-PLYP-D3(BJ)": 2.39, "CCSD(T)": 2.53}, {"member": "ZrF4 (X = F)", "ωB97M-V": 0.55, "PBE0-D3(BJ)": 0.55, "r²SCAN-D4": 0.57, "B2GP-PLYP-D3(BJ)": 0.55, "CCSD(T)": 0.55}, {"member": "ZrCl4 (X = Cl)", "ωB97M-V": 1.69, "PBE0-D3(BJ)": 1.58, "r²SCAN-D4": 1.51, "B2GP-PLYP-D3(BJ)": 1.53, "CCSD(T)": 1.57}, {"member": "ZrBr4 (X = Br)", "ωB97M-V": 1.93, "PBE0-D3(BJ)": 1.78, "r²SCAN-D4": 1.69, "B2GP-PLYP-D3(BJ)": 1.67, "CCSD(T)": 1.78}, {"member": "ZrI4 (X = I)", "ωB97M-V": 2.31, "PBE0-D3(BJ)": 2.1, "r²SCAN-D4": 2.01, "B2GP-PLYP-D3(BJ)": 1.89, "CCSD(T)": 2.05}, {"member": "Zr(NCO)4 (X = NCO, isocyanato)", "ωB97M-V": 1.74, "PBE0-D3(BJ)": 1.68, "r²SCAN-D4": 1.62, "B2GP-PLYP-D3(BJ)": 1.65}, {"member": "Zr(NH2)4 (X = NH2, amido)", "note": "No form of Zr(NH2)4⁻ was found that holds its electron and lies less than 1 eV above Zr(NH2)4, in ωB97X-D3(BJ) and without zero-point energy."}, {"member": "Zr(NHMe)4 (X = NHMe, methylamido)", "note": "In ωB97M-V the anion lies above the neutral and a free electron, so it's at best metastable. Zr(NHMe)4⁻ holds its electron so weakly that more diffuse functions might bind it markedly more.", "ωB97M-V": -0.56, "PBE0-D3(BJ)": -0.48, "r²SCAN-D4": -0.39, "B2GP-PLYP-D3(BJ)": -0.55}, {"member": "Zr(NMe2)4 (X = NMe2, dimethylamido)", "note": "In ωB97M-V the anion lies above the neutral and a free electron, so it's at best metastable.", "ωB97M-V": -0.39, "PBE0-D3(BJ)": -0.37, "r²SCAN-D4": -0.34, "B2GP-PLYP-D3(BJ)": -0.56}, {"member": "Zr(NEtMe)4 (X = NEtMe, ethylmethylamido)", "note": "In ωB97M-V the anion lies above the neutral and a free electron, so it's at best metastable. Zr(NEtMe)4⁻ holds its electron so weakly that more diffuse functions might bind it markedly more.", "ωB97M-V": -0.32, "PBE0-D3(BJ)": -0.3, "r²SCAN-D4": -0.23, "B2GP-PLYP-D3(BJ)": -0.5}, {"member": "Zr(NEt2)4 (X = NEt2, diethylamido)", "note": "In ωB97M-V the anion lies above the neutral and a free electron, so it's at best metastable. Zr(NEt2)4⁻ holds its electron so weakly that more diffuse functions might bind it markedly more.", "ωB97M-V": -0.28, "PBE0-D3(BJ)": -0.33, "r²SCAN-D4": -0.18, "B2GP-PLYP-D3(BJ)": -0.52}, {"member": "Zr(OH)4 (X = OH, hydroxo)", "note": "The lowest form found of Zr(OH)4⁻ doesn't hold its electron in ωB97M-V."}, {"member": "Zr(OMe)4 (X = OMe, methoxo)", "note": "In ωB97M-V the anion lies above the neutral and a free electron, so it's at best metastable.", "ωB97M-V": -0.54, "PBE0-D3(BJ)": -0.5, "r²SCAN-D4": -0.35, "B2GP-PLYP-D3(BJ)": -0.62, "CCSD(T)": -0.55}, {"member": "Zr(OEt)4 (X = OEt, ethoxo)", "note": "In ωB97M-V the anion lies above the neutral and a free electron, so it's at best metastable.", "ωB97M-V": -0.48, "PBE0-D3(BJ)": -0.45, "r²SCAN-D4": -0.31, "B2GP-PLYP-D3(BJ)": -0.57}, {"member": "Zr(OiPr)4 (X = OiPr, isopropoxo)", "note": "In ωB97M-V the anion lies above the neutral and a free electron, so it's at best metastable.", "ωB97M-V": -0.43, "PBE0-D3(BJ)": -0.45, "r²SCAN-D4": -0.29, "B2GP-PLYP-D3(BJ)": -0.54}, {"member": "Zr(OtBu)4 (X = OtBu, tert-butoxo)", "note": "In ωB97M-V the anion lies above the neutral and a free electron, so it's at best metastable.", "ωB97M-V": -0.41, "PBE0-D3(BJ)": -0.49, "r²SCAN-D4": -0.32, "B2GP-PLYP-D3(BJ)": -0.56}, {"member": "Zr(SH)4 (X = SH, sulfanyl)", "ωB97M-V": 1.71, "PBE0-D3(BJ)": 1.63, "r²SCAN-D4": 1.55, "B2GP-PLYP-D3(BJ)": 1.51, "CCSD(T)": 1.6}, {"member": "Zr(SMe)4 (X = SMe, methanethiolato)", "ωB97M-V": 1.36, "PBE0-D3(BJ)": 1.28, "r²SCAN-D4": 1.23, "B2GP-PLYP-D3(BJ)": 1.14}], "agreement": {"margin": 0.05, "all methods": {"on_each_member's_sign": {"agree": 18, "disagree": 0, "too_close_to_tell": 2}, "on_each_pair's_order": {"agree": 161, "disagree": 0, "too_close_to_tell": 29}}, "PBE0-D3(BJ) against ωB97M-V": {"on_each_member's_sign": {"agree": 19, "disagree": 0, "too_close_to_tell": 1}, "on_each_pair's_order": {"agree": 171, "disagree": 0, "too_close_to_tell": 19}, "mean_difference": -0.032, "mean_absolute_difference_as_percent_of_the_mean_size": 7.8, "mean_absolute_difference_in_changes_between_members_as_percent_of_their_mean_size": 8.2}, "r²SCAN-D4 against ωB97M-V": {"on_each_member's_sign": {"agree": 19, "disagree": 0, "too_close_to_tell": 1}, "on_each_pair's_order": {"agree": 173, "disagree": 0, "too_close_to_tell": 17}, "mean_difference": -0.005, "mean_absolute_difference_as_percent_of_the_mean_size": 13.7, "mean_absolute_difference_in_changes_between_members_as_percent_of_their_mean_size": 14.7}, "B2GP-PLYP-D3(BJ) against ωB97M-V": {"on_each_member's_sign": {"agree": 18, "disagree": 0, "too_close_to_tell": 2}, "on_each_pair's_order": {"agree": 164, "disagree": 0, "too_close_to_tell": 26}, "mean_difference": -0.145, "mean_absolute_difference_as_percent_of_the_mean_size": 15.3, "mean_absolute_difference_in_changes_between_members_as_percent_of_their_mean_size": 9.3}, "CCSD(T) against ωB97M-V": {"on_each_member's_sign": {"agree": 10, "disagree": 0}, "on_each_pair's_order": {"agree": 43, "disagree": 0, "too_close_to_tell": 2}, "mean_difference": -0.071, "mean_absolute_difference_as_percent_of_the_mean_size": 6.9, "mean_absolute_difference_in_changes_between_members_as_percent_of_their_mean_size": 9.1}}}, {"quantity": "the peak of the total cross section for ionisation by electrons, in Å²", "methods_and_checks": ["The binary-encounter-Bethe (BEB) model, on PySCF's Hartree–Fock orbitals with its threshold moved to DFT's ionisation energy, or on G₀W₀'s levels from ωB97X-D3(BJ). Both have core potentials beyond Ne. On 1 measured peak cross section of a transition metal's compound, BEB on Hartree–Fock's levels is off by 0.30 Å² (2.0%), but that is too few to judge."], "members": [{"member": "ZrH4 (X = H)", "BEB on Hartree–Fock's levels": 7.1, "BEB on G₀W₀'s levels": 7.16}, {"member": "ZrMe4 (X = Me)", "BEB on Hartree–Fock's levels": 17.7, "BEB on G₀W₀'s levels": 19.2}, {"member": "ZrEt4 (X = Et)", "BEB on Hartree–Fock's levels": 28.7, "BEB on G₀W₀'s levels": 31.4}, {"member": "Zr(vinyl)4 (X = vinyl, vinyl)", "BEB on Hartree–Fock's levels": 24.3, "BEB on G₀W₀'s levels": 27.3}, {"member": "Zr(SiH3)4 (X = SiH3, silyl)", "BEB on Hartree–Fock's levels": 23.6, "BEB on G₀W₀'s levels": 25.3}, {"member": "ZrF4 (X = F)", "BEB on Hartree–Fock's levels": 7.57, "BEB on G₀W₀'s levels": 8.35}, {"member": "ZrCl4 (X = Cl)", "BEB on Hartree–Fock's levels": 15.4, "BEB on G₀W₀'s levels": 17.3}, {"member": "ZrBr4 (X = Br)", "BEB on Hartree–Fock's levels": 18.8, "BEB on G₀W₀'s levels": 20.9}, {"member": "ZrI4 (X = I)", "BEB on Hartree–Fock's levels": 24.3, "BEB on G₀W₀'s levels": 26.6}, {"member": "Zr(NCO)4 (X = NCO, isocyanato)", "BEB on Hartree–Fock's levels": 18.9, "BEB on G₀W₀'s levels": 21.9}, {"member": "Zr(NH2)4 (X = NH2, amido)", "BEB on Hartree–Fock's levels": 15.2, "BEB on G₀W₀'s levels": 17.2}, {"member": "Zr(NHMe)4 (X = NHMe, methylamido)", "BEB on Hartree–Fock's levels": 25.8, "BEB on G₀W₀'s levels": 29.4}, {"member": "Zr(NMe2)4 (X = NMe2, dimethylamido)", "BEB on Hartree–Fock's levels": 35.9, "BEB on G₀W₀'s levels": 41.2}, {"member": "Zr(NEtMe)4 (X = NEtMe, ethylmethylamido)", "BEB on Hartree–Fock's levels": 46.1, "BEB on G₀W₀'s levels": 53.2}, {"member": "Zr(NEt2)4 (X = NEt2, diethylamido)", "BEB on Hartree–Fock's levels": 55.7}, {"member": "Zr(OH)4 (X = OH, hydroxo)", "BEB on Hartree–Fock's levels": 11.4, "BEB on G₀W₀'s levels": 13.1}, {"member": "Zr(OMe)4 (X = OMe, methoxo)", "BEB on Hartree–Fock's levels": 21.6, "BEB on G₀W₀'s levels": 24.6}, {"member": "Zr(OEt)4 (X = OEt, ethoxo)", "BEB on Hartree–Fock's levels": 31.6, "BEB on G₀W₀'s levels": 36.0}, {"member": "Zr(OiPr)4 (X = OiPr, isopropoxo)", "BEB on Hartree–Fock's levels": 41.5, "BEB on G₀W₀'s levels": 47.6}, {"member": "Zr(OtBu)4 (X = OtBu, tert-butoxo)", "BEB on Hartree–Fock's levels": 51.5}, {"member": "Zr(SH)4 (X = SH, sulfanyl)", "BEB on Hartree–Fock's levels": 19.4, "BEB on G₀W₀'s levels": 21.7}, {"member": "Zr(SMe)4 (X = SMe, methanethiolato)", "BEB on Hartree–Fock's levels": 30.3, "BEB on G₀W₀'s levels": 34.4}], "agreement": {"BEB on G₀W₀'s levels against BEB on Hartree–Fock's levels": {"on_each_member's_sign": {"agree": 20, "disagree": 0}, "on_each_pair's_order": {"agree": 188, "disagree": 1, "too_close_to_tell": 1}, "mean_difference": 2.93, "mean_absolute_difference_as_percent_of_the_mean_size": 12.6, "mean_absolute_difference_in_changes_between_members_as_percent_of_their_mean_size": 16.5}}}, {"quantity": "the mean static electronic polarisability, in Å³", "methods_and_checks": ["ωB97M-V without its VV10 term, in PySCF, with all electrons in x2c-TZVPPall and diffuse functions. The polarisability is the electronic part alone, from the dipole in small static fields. The check that follows covers only the members that are marked as within it. On 16 measured polarisabilities (of hydrides, halides, three metallocenes and OsO4), ωB97M-V is off by a mean of 0.31 Å³ (3.6%), which passes the limit of 6% that was set beforehand, as do its trends."], "members": [{"member": "ZrH4 (X = H)", "ωB97M-V": 7.71}, {"member": "ZrMe4 (X = Me)", "ωB97M-V": 15.1}, {"member": "ZrEt4 (X = Et)", "ωB97M-V": 22.3}, {"member": "Zr(vinyl)4 (X = vinyl, vinyl)", "ωB97M-V": 21.1}, {"member": "Zr(SiH3)4 (X = SiH3, silyl)", "ωB97M-V": 28.3}, {"member": "ZrF4 (X = F)", "ωB97M-V": 5.2}, {"member": "ZrCl4 (X = Cl)", "ωB97M-V": 14.3}, {"member": "ZrBr4 (X = Br)", "ωB97M-V": 19.0}, {"member": "ZrI4 (X = I)", "ωB97M-V": 27.4}, {"member": "Zr(NCO)4 (X = NCO, isocyanato)", "ωB97M-V": 20.5}, {"member": "Zr(NH2)4 (X = NH2, amido)", "ωB97M-V": 12.3}, {"member": "Zr(NHMe)4 (X = NHMe, methylamido)", "ωB97M-V": 19.7}, {"member": "Zr(NMe2)4 (X = NMe2, dimethylamido)", "ωB97M-V": 27.8}, {"member": "Zr(NEtMe)4 (X = NEtMe, ethylmethylamido)", "ωB97M-V": 34.6}, {"member": "Zr(NEt2)4 (X = NEt2, diethylamido)", "ωB97M-V": 41.3}, {"member": "Zr(OH)4 (X = OH, hydroxo)", "ωB97M-V": 8.4}, {"member": "Zr(OMe)4 (X = OMe, methoxo)", "ωB97M-V": 17.0}, {"member": "Zr(OEt)4 (X = OEt, ethoxo)", "ωB97M-V": 24.3}, {"member": "Zr(OiPr)4 (X = OiPr, isopropoxo)", "ωB97M-V": 31.4}, {"member": "Zr(OtBu)4 (X = OtBu, tert-butoxo)", "ωB97M-V": 38.5}, {"member": "Zr(SH)4 (X = SH, sulfanyl)", "ωB97M-V": 19.7}, {"member": "Zr(SMe)4 (X = SMe, methanethiolato)", "ωB97M-V": 26.8}]}]}